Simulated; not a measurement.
{"formula": "TaNbPd4", "space_group": "Pmmm", "property": "Bader charges", "method": {"name": "r²SCAN, with Bader's analysis of the density", "program": "our DFT code", "known_error": "In our tests on over 100 crystals, our DFT code's and VASP's mean charges of an element differed by 0.01 e in the median, and by about 0.3 e at most, in perchlorates, where our DFT code's match a calculation with all the electrons."}, "notes": ["A Bader charge is not an oxidation state: in a salt it's usually smaller, and in an alloy it also counts how the atoms share the space.", "Our own script averages the atoms' charges, and gives any maximum of the density on a bond between two like atoms of a non-metal or metalloid to those atoms.", "Electrons between the atoms, as in an electride, count as an atom's unless the density has a maximum there.", "The values leave out spin–orbit coupling."], "values": {"mean_charges_e": {"Ta": 1.32, "Nb": 1.24, "Pd": -0.64}, "mean_basin_volumes_Å3": {"Ta": 13.7, "Nb": 13.5, "Pd": 16.5}}, "structure": {"cell": {"a": 2.853, "b": 3.884, "c": 8.425}, "sites": [["Ta", "1a", 0, 0, 0], ["Nb", "1h", 0.5, 0.5, 0.5], ["Pd", "2q", 0, 0, 0.3333], ["Pd", "2t", 0.5, 0.5, 0.1651]], "relaxed_in": "r²SCAN", "starting_structure": "a calculated one from the Open Quantum Materials Database"}, "ground_state": {"method": "r²SCAN", "program": "our DFT code", "energy_above_hull_meV_per_atom": 1, "magnetic_order": "none"}, "run_times": {"this_property": ["Our DFT code, r²SCAN single point with Bader charges (6 atoms, 864 k-points): 15 s on 4 vCPUs (AMD EPYC)."]}}